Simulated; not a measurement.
{"formula": "SrMgPd", "space_group": "Pnma", "property": "surface energy and work function", "of": {"face": "(0 0 1)", "termination": "Sr, with Pd at 0.52 Å beneath it as cut"}, "method": {"name": "r²SCAN on a slab", "program": "dft", "known_error": "In our r²SCAN tests, work functions were 0.2 eV too low on average and up to 0.7 (37 faces of 16 crystals), and five elements' mean surface energies within 21% of measurement; compounds' are untested."}, "notes": ["The surface stress is rough: in our test on one face of a metal, it went from 0.8 to 1.9 N/m with the mesh and the thickness.", "The cut breaks 17.6 Sr–Mg (3.44 to 3.45 Å), 11.7 Sr–Pd (3.21 Å) and 5.9 Mg–Pd (3.04 Å) bonds per nm², for the two new faces together.", "The slab is bare and stoichiometric. A learned potential (PET-OMat) chose its cut and starting positions, from which r²SCAN relaxed it. A reconstruction may have been missed, and no other thickness was tried."], "values": {"surface_energy_J_per_m2": 0.75, "work_function_eV": 2.52, "tensile_surface_stress_averaged_over_directions_N_per_m": 0.6, "outer_atoms_move_out_from_slab_middle_A": {"Sr": 0.09}}, "structure": {"cell": {"a": 7.646, "b": 4.453, "c": 8.794}, "sites": [["Sr", "4c", 0.0292, 0.25, 0.1782], ["Mg", "4c", 0.135, 0.25, 0.5593], ["Pd", "4c", 0.2797, 0.25, 0.8814]], "relaxed_in": "r²SCAN", "starting_structure": "a calculated one from the Materials Cloud three-dimensional crystals database, as copied in the data set Massive Atomic Diversity", "slab": {"atoms": 24, "thickness_A": 17.6, "surface_cell": {"a": 4.45, "b": 7.65, "gamma": 90.0}}}, "ground_state": {"method": "r²SCAN", "program": "dft", "energy_above_hull_meV_per_atom": 0, "magnetic_order": "none"}, "run_times": {"this_property": ["The learned potential PET-OMat, first guess at the structure, which DFT may not use (12 atoms): 13 s on 4 vCPUs (AMD EPYC).", "The learned potential PET-OMat, screening and relaxations of candidate slabs, 3 runs (at most 112 atoms): from 34 s (1 face) to 2.0 min (13 faces) on 16 vCPUs, summing to 3.3 min.", "r²SCAN relaxation in a fixed cell, 3 runs (24 atoms, cell with vacuum, 4 steps): from 27 s to 78 s (both of those: 45 k-points) on 16 vCPUs, summing to 2.5 min.", "r²SCAN single point, 6 runs: from 21 s (12 atoms, 819 k-points) to 59 s (24 atoms, 104 k-points, cell with vacuum) on 16 vCPUs (AMD EPYC), summing to 3.1 min.", "Together these used 2.4 vCPU-hours.", "These runs were for 3 cuts of its faces together."]}}